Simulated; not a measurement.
{"formula": "La2CuSbS5", "space_group": "Ima2", "property": "refractive index and optical absorption", "method": {"name": "r²SCAN by independent particles, moved to HSE06's gap, without excitons, local fields, phonons or spin–orbit coupling", "program": "dft", "known_error": "In our tests on 54 crystals with direct gaps over 1.2 eV, it missed the refractive index measured below the gap by 3% on average, while Abbe numbers were about a quarter too high, and absorption near the edge was often only half the measured."}, "notes": ["The onsets share the error of HSE06's gap. In our tests on 80 compounds of Cu or Ag, HSE06 missed the measured gap by 0.35 eV on average, and was usually too narrow.", "Coordinates of k are in the reciprocal axes of the conventional cell.", "The remaining notes are on the crystal's structure and ground state.", "r²SCAN puts Cu's and Ag's filled d levels too high, so such a compound's gap is typically 0.6 to 1.1 eV too narrow, and can close."], "caution": "Some of these results are doubtful; see the notes after them.", "structure": {"cell": {"a": 13.302, "b": 7.603, "c": 7.71}, "sites": [["La", "4a", 0, 0, 0], ["La", "4b", 0.25, 0.1372, 0.387], ["Cu", "4a", 0, 0, 0.5357], ["Sb", "4b", 0.25, 0.6766, 0.2217], ["S", "4b", 0.25, 0.5111, 0.4994], ["S", "8c", 0.1019, 0.6574, 0.8327], ["S", "8c", 0.1044, 0.1815, 0.6717]], "relaxed_in": "r²SCAN", "starting_structure": "a calculated one from the Materials Project"}, "values": {"refractive_index_at_long_wavelengths": 2.99, "electronic_permittivity": 8.94, "refractive_index_at_589_nm": 3.37, "refractive_index_at_589_nm_by_polarisation": {"along a": 3.48, "along b": 3.33, "along c": 3.28}, "birefringence_at_long_wavelengths": 0.122, "birefringence_at_589_nm": 0.194, "abbe_number": null, "onset_of_direct_absorption_at_1_per_μm_eV": 2.51, "onset_above_band_gap_eV": 0.12, "onset_of_direct_absorption_at_10_per_μm_eV": 2.76, "direct_absorption_at_589_nm_per_μm": 0, "efficiency_of_an_ideal_solar_cell_0.5_μm_thick_by_direct_absorption_percent": 11.5}, "ground_state": {"method": "r²SCAN", "program": "dft", "energy_above_hull_meV_per_atom": 2, "magnetic_order": "none"}, "notes_on_the_results": {"notes": ["Every transition is moved up by 0.66 eV, which makes the least direct gap 2.50 eV, as in HSE06. The band gap in HSE06 is 2.39 eV, and without phonons nothing is absorbed between the two.", "The transition across r²SCAN's least direct gap, at a point near k = (0, 0.33, 0), is weak: its Kane energy 2|p|²/m is 0.50 eV, as a mean over polarisations (1.5 along a, 0.00 along b and 0.00 along c). The first transition at that point whose mean Kane energy is 1 eV or more lies 1.85 eV higher.", "The polarisations' onsets lie close together: their spread, from where one reaches 1 per μm to where all do, is 0.06 eV.", "Up to 10 eV, the mean ε₂, smoothed, has peaks of 11 at 3.4 eV and 12 at 4.7 eV.", "The mean index rises by 0.5600 from 656 to 486 nm, for an Abbe number of 4.2, which doesn't count, since the crystal absorbs at or near those wavelengths.", "Sunlight (AM1.5G) offers 7.6 mA/cm² above the band gap of 2.39 eV, of which a film 500 nm thick on a mirror, with no reflection at its front, absorbs 6.0 by direct transitions. With only the radiative loss of a perfect absorber with that gap, a film's efficiency would be 11.5%.", "Local fields, which are strong in a molecule or a molecular ion, would lower the index most along its bonds, and can halve the birefringence. If p, d or f levels of Sb form a band edge, spin–orbit coupling mixes them, which can brighten a weak or forbidden transition, though not one that parity forbids. r²SCAN misplaces the f levels of La, so the transitions from or to them are unreliable.", "Spin–orbit coupling, which is left out, narrows the least direct gap by 0.08 eV, and may move the onsets by as much."]}, "run_times": {"this_property": ["HSE06 single point with band energies (18 atoms, 3×3×3 k-mesh, bands at 4 k-points): 48 s on 16 vCPUs (AMD EPYC).", "r²SCAN single point with independent-particle optics, 2 runs (18 atoms, 48 k-points): 32 s (1 k-point for the optics, 78 empty bands) and 9.1 min (122 empty bands) on 4 vCPUs (AMD EPYC).", "Together these used 51 vCPU-minutes."]}}